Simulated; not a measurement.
{"formula": "Na2Ni(PO4)F", "space_group": "P2_1/c", "property": "a calculation that gave no result", "of": {"calculation": "magnetocrystalline anisotropy", "settings": {"functional": "r2SCAN", "self-consistent": false}}, "method": {"name": "magnetocrystalline anisotropy, for the crystal as relaxed in r²SCAN+U (U = 2.4 eV on Ni)", "program": "dft"}, "notes": ["The remaining notes are on the crystal's structure and ground state.", "In our tests on oxides of divalent Mn or Ni, the gap in r²SCAN with a U was mostly too narrow, by up to 1.8 eV.", "r²SCAN+U can choose the wrong magnetic order, or give one to a crystal that really has none."], "caution": "The crystal's structure or ground state is in some doubt; see the notes after the results.", "structure": {"cell": {"a": 13.445, "b": 5.18, "c": 13.702, "beta": 120.53}, "sites": [["Na", "4e", 0.0818, 0.2282, 0.4129], ["Na", "4e", 0.1709, 0.737, 0.0806], ["Na", "4e", 0.3294, 0.2378, 0.6606], ["Na", "4e", 0.418, 0.74, 0.5811], ["Ni", "4e", 0.1769, 0.7141, 0.352], ["Ni", "4e", 0.3228, 0.2218, 0.9252], ["P", "4e", 0.0881, 0.1996, 0.177], ["P", "4e", 0.4116, 0.7066, 0.8383], ["O", "4e", 0.0418, 0.7368, 0.879], ["O", "4e", 0.1071, 0.5952, 0.7006], ["O", "4e", 0.132, 0.2141, 0.5993], ["O", "4e", 0.1533, 0.1588, 0.7929], ["O", "4e", 0.3454, 0.6491, 0.3875], ["O", "4e", 0.3678, 0.7122, 0.2162], ["O", "4e", 0.3935, 0.0881, 0.3449], ["O", "4e", 0.4587, 0.2288, 0.0886], ["F", "4e", 0.2477, 0.0046, 1], ["F", "4e", 0.2526, 0.5055, 0.9717]], "relaxed_in": "r²SCAN+U (U = 2.4 eV on Ni)", "starting_structure": "a measured one from the Crystallography Open Database"}, "ground_state": {"method": "r²SCAN+U", "program": "dft", "energy_above_hull_meV_per_atom": 0, "magnetic_order": "ferromagnetic", "kind_of_order_is_decided_in_this_method": false}, "notes_on_the_results": {"notes": ["The anisotropy is not settled, since the spins' response to spin–orbit coupling comes out unstable. An unstable response may be the method's fault, or the calculated collinear order may be no minimum.", "The remaining notes are on the crystal's structure and ground state.", "The magnetic order is undecided, since the lowest states are too close to rank with confidence.", "The gap depends on the order: in r²SCAN+U and on the same k-points, another state, with opposed spins and no net moment, has a gap that is 0.09 eV wider."]}, "run_times": {"this_calculation": ["r²SCAN single point with force-theorem magnetic anisotropy, stopped by an error, 3 runs (72 atoms, 15 k-points, spin-polarised): 2.1 to 4.5 min each on 16 vCPUs (AMD EPYC), summing to 9.0 min."]}}